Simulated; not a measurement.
{"series": "Permittivity and gap: perovskite ATiO₃ with 1 Mg for Ti and 1 W for Ti in 8 formula units, in the lowest arrangement found, stress-free", "what_changes": "A", "about": "These values are gathered from the members' own records, and the series may have further members that aren't given here. A pair of members is compared in the methods that have both. The methods disagree on it if two put it in opposite orders, each by more than any stated margin, and it's otherwise too close to tell if one is within that margin. Signs are counted likewise. A percentage is null where the mean size is within the margin. Agreement between methods doesn't show that they're right.", "quantities": [{"quantity": "1000 over the mean static permittivity", "methods_and_checks": [{"for": ["Ba"], "about": "DFT in VASP at 0 K, in small ordered cells, from structures that the learned potential PET-MAD proposed. Each functional has its own relaxations. A ferroelectric cell's permittivity is that of one frozen domain. So a dopant or strain that makes it more polar can lower it here, and yet raise it at room temperature, by bringing the Curie point nearer. No such permittivity has a check against measurements. Of the checks against measurements that bear on such cells, r²SCAN+rVV10 passed 2 and missed 3, as the members' records say. It missed the check of changes with doping and alloying. A doped cell is one arrangement in one shape of cell, either of which can decide the sign of a change."}, {"for": ["Ca"], "about": "DFT in VASP at 0 K, in small ordered cells, from structures that the learned potential PET-MAD proposed. Each functional has its own relaxations. A ferroelectric cell's permittivity is that of one frozen domain. So a dopant or strain that makes it more polar can lower it here, and yet raise it at room temperature, by bringing the Curie point nearer. No such permittivity has a check against measurements. Of the checks against measurements that bear on such cells, r²SCAN+rVV10 passed 2 and missed 3, as the members' records say. It missed the check of changes with doping and alloying. A doped cell is one arrangement in one shape of cell, either of which can decide the sign of a change. Undoped CaTiO₃'s permittivity in r²SCAN+rVV10 is about 290 to 590 along its axes, against a measured 170 at room temperature (quoted by Železný and others)."}], "members": [{"member": "Ba", "note": "As the cell repeats, its added W and Mg atoms form endless rows of sites under 4 Å apart. By formal charges, its ions' shifts give a polarisation in µC/cm² of 16.8 in r²SCAN+rVV10, 16.4 in PBEsol and 11.8 in the LDA. Its own record lists a doubt.", "r²SCAN+rVV10": 14.5, "PBEsol": 12.6, "LDA": 10.0}, {"member": "Ca", "note": "As the cell repeats, its added W and Mg atoms form endless rows of sites under 4 Å apart. By formal charges, its ions' shifts give a polarisation in µC/cm² of 4.3 in r²SCAN+rVV10, 4.8 in PBEsol and 2.6 in the LDA. Its own record lists a doubt.", "r²SCAN+rVV10": 6.0, "PBEsol": 4.6, "LDA": 7.7}], "agreement": {"margin": 0.3, "all methods": {"on_each_member's_sign": {"agree": 2, "disagree": 0}, "on_each_pair's_order": {"agree": 1, "disagree": 0}}, "PBEsol against r²SCAN+rVV10": {"on_each_member's_sign": {"agree": 2, "disagree": 0}, "on_each_pair's_order": {"agree": 1, "disagree": 0}, "mean_difference": -1.65, "mean_absolute_difference_as_percent_of_the_mean_size": 16.1, "mean_absolute_difference_in_changes_between_members_as_percent_of_their_mean_size": 5.9}, "LDA against r²SCAN+rVV10": {"on_each_member's_sign": {"agree": 2, "disagree": 0}, "on_each_pair's_order": {"agree": 1, "disagree": 0}, "mean_difference": -1.4, "mean_absolute_difference_as_percent_of_the_mean_size": 30.2, "mean_absolute_difference_in_changes_between_members_as_percent_of_their_mean_size": 72.9}}}, {"quantity": "the permittivity between fields of ±1 MV/cm along the most polarisable axis", "methods_and_checks": ["DFT in VASP at 0 K, in small ordered cells, from structures that the learned potential PET-MAD proposed. Each functional has its own relaxations. Of the checks against measurements that bear on such cells, r²SCAN+rVV10 passed none and missed 1, as the members' records say. A doped cell is one arrangement in one shape of cell, either of which can decide the sign of a change."], "members": [{"member": "Ba", "note": "As the cell repeats, its added W and Mg atoms form endless rows of sites under 4 Å apart. The field switches it in every functional. Its own record lists a doubt.", "r²SCAN+rVV10": 128.0, "PBEsol": 128.0, "LDA": 177.0}, {"member": "Ca", "note": "As the cell repeats, its added W and Mg atoms form endless rows of sites under 4 Å apart. Its own record lists a doubt.", "r²SCAN+rVV10": 138.0, "PBEsol": 151.0, "LDA": 112.0}], "agreement": {"margin": 3.8, "all methods": {"on_each_member's_sign": {"agree": 2, "disagree": 0}, "on_each_pair's_order": {"agree": 0, "disagree": 1}}, "PBEsol against r²SCAN+rVV10": {"on_each_member's_sign": {"agree": 2, "disagree": 0}, "on_each_pair's_order": {"agree": 1, "disagree": 0}, "mean_difference": 6.5, "mean_absolute_difference_as_percent_of_the_mean_size": 4.9, "mean_absolute_difference_in_changes_between_members_as_percent_of_their_mean_size": 130.0}, "LDA against r²SCAN+rVV10": {"on_each_member's_sign": {"agree": 2, "disagree": 0}, "on_each_pair's_order": {"agree": 0, "disagree": 1}, "mean_difference": 11.5, "mean_absolute_difference_as_percent_of_the_mean_size": 28.2, "mean_absolute_difference_in_changes_between_members_as_percent_of_their_mean_size": 750.0}}}, {"quantity": "the gap, in eV", "methods_and_checks": ["DFT in VASP at 0 K, in small ordered cells, from structures that the learned potential PET-MAD proposed. Each functional has its own relaxations, but for the hybrids and any G₀W₀, which are on the r²SCAN+rVV10 structures. Of the checks against measurements that bear on such cells, HSE06 passed 1 and missed none, as the members' records say. A doped cell is one arrangement in one shape of cell, either of which can decide the sign of a change."], "members": [{"member": "Ba", "note": "As the cell repeats, its added W and Mg atoms form endless rows of sites under 4 Å apart. Its own record lists a doubt.", "r²SCAN+rVV10": 1.94, "PBEsol": 1.59, "LDA": 1.44, "HSE06": 2.98, "dielectric-dependent hybrid": 3.11}, {"member": "Ca", "note": "As the cell repeats, its added W and Mg atoms form endless rows of sites under 4 Å apart. Its own record lists a doubt.", "r²SCAN+rVV10": 2.3, "PBEsol": 1.97, "LDA": 1.85, "HSE06": 3.35, "dielectric-dependent hybrid": 3.45}], "agreement": {"margin": 0.02, "all methods": {"on_each_member's_sign": {"agree": 2, "disagree": 0}, "on_each_pair's_order": {"agree": 1, "disagree": 0}}, "PBEsol against r²SCAN+rVV10": {"on_each_member's_sign": {"agree": 2, "disagree": 0}, "on_each_pair's_order": {"agree": 1, "disagree": 0}, "mean_difference": -0.34, "mean_absolute_difference_as_percent_of_the_mean_size": 16.0, "mean_absolute_difference_in_changes_between_members_as_percent_of_their_mean_size": 5.6}, "LDA against r²SCAN+rVV10": {"on_each_member's_sign": {"agree": 2, "disagree": 0}, "on_each_pair's_order": {"agree": 1, "disagree": 0}, "mean_difference": -0.475, "mean_absolute_difference_as_percent_of_the_mean_size": 22.4, "mean_absolute_difference_in_changes_between_members_as_percent_of_their_mean_size": 13.9}, "HSE06 against r²SCAN+rVV10": {"on_each_member's_sign": {"agree": 2, "disagree": 0}, "on_each_pair's_order": {"agree": 1, "disagree": 0}, "mean_difference": 1.05, "mean_absolute_difference_as_percent_of_the_mean_size": 49.3, "mean_absolute_difference_in_changes_between_members_as_percent_of_their_mean_size": 2.8}, "dielectric-dependent hybrid against r²SCAN+rVV10": {"on_each_member's_sign": {"agree": 2, "disagree": 0}, "on_each_pair's_order": {"agree": 1, "disagree": 0}, "mean_difference": 1.16, "mean_absolute_difference_as_percent_of_the_mean_size": 54.7, "mean_absolute_difference_in_changes_between_members_as_percent_of_their_mean_size": 5.6}}}]}